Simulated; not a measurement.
{"subject": "A step of wet etching: the Sn–N bond of SnF₃–NHSn(OH)₃, attacked in water by F⁻, with 3 further water molecules", "context": "The cluster is a free molecule that stands for one site of the oxidised surface of a nitride of Sn, with no lattice to hold it. A metal starts with at most four neighbours here, fewer than it has in many solids, and so may react far more easily than its film. Its levels include its uptake of water, which is taken to be fast, so they aren't like for like with a nonmetal's. It can take up only the case's own few waters, which it shares with any second metal, so it may still have too few. The etchant is met in ammonium fluoride and buffered HF. Clusters and etchants are crossed systematically, so this needn't be a workable etch, and one step's rate isn't a film's etch rate.", "cluster_smiles": "[OH][Sn]([OH])([OH])[NH:2][Sn:1]([F])([F])[F]", "etchant_smiles": "[F-:3]", "numbered_atoms": "1 is the centre, 2 leaves it, and 3 or an atom like it attacks. Protons on N, O, S and halogens are free to move, so the names are of the starting forms.", "total_charge": -1, "method": {"search": "A learned potential (OrbMol-v2), with a correction for the solvent that we fitted to DFT, searched at random for the complexes, intermediates and saddles, with protons passing directly or by way of the other molecules. It kept only paths on which the named etchant breaks the named bond, though a water may bind the centre too, and which leave the cluster's other bonds whole. So an attack by another of the molecules, on another bond or on a capping group may be faster. It also left out structures with a further bridge to a metal, which can be much lower. Most of that search ran on a quicker network that we taught to copy the potential, which then refined the lowest. A second search tried more of the waters on each metal, and other ways of sharing them and their protons, at the minima and saddles of the likelier paths, and a third did so again at those that then seemed to decide the barrier. DFT converged those that seemed clearly lower, and ωB97M-V chose among them. B3LYP-D4 binds each of a metal's ligands about 10 kJ/mol more weakly than ωB97M-V. That, and its liking for H₃O⁺, were then allowed for in choosing those forms, the paths and the side wells. All structures are closed shells, so no path by way of radicals, or of the solid's own electrons and holes, was searched.", "structures_and_vibrations": "B3LYP-D4 in PySCF, in a C-PCM continuum of water with SMD's radii (but at least 2 Å for metals), then converged the lowest candidates, followed each saddle downhill to both its ends by relaxations in short steps, and gave the vibrations, by differences of its forces. Its basis is def2-SVP on H to F, and def2-TZVP on heavier atoms without the main groups' f functions, with diffuse functions on N, chalcogens and halogens. Every structure, vibration and energy here is from DFT or beyond. ", "energies": "Final energies are single points by PySCF, in the def2-TZVPD basis with density fitting, in SMD's continuum of water at 25 °C, with SMD18's radii for Br and I and at least 2 Å for each metal. Elements past Kr have def2's scalar-relativistic core potentials, and there is no other relativity, no spin–orbit coupling and no counterpoise correction. The second continuum is C-PCM, with 1.2 times the van der Waals radii (1.32 Å for H, and at least 2.4 Å for metals) and no surface tensions. The values in a vacuum are on the same structures. There most ions with two or more negative charges don't bind their last electrons, which only the basis holds in. CCSD(T) is a composite estimate of its basis limit in a vacuum, with ωB97M-V's solvation energy added: Hartree–Fock in quadruple zeta, MP2's correlation extrapolated from triple and quadruple zeta (both by PySCF), and Psi4's DLPNO-CCSD(T) less its local MP2 in triple zeta, with its normal cut-offs, but for a tight one on pairs and looser ones on triples. The bases are jun-cc-pV(n+d)Z for H, B to F and Al to Cl, cc-pwCVnZ for the d block, and aug-cc-pwCVnZ less its highest diffuse shell for the heavier p block, with core potentials from Cu on. The d block's outer cores and the heavier p block's d shells are correlated, and other cores are frozen. On 14 small reactions of ours, the local approximation was 0.014 eV (0.6% of their mean size) from canonical CCSD(T) on average, and at most 0.04 eV (3%), and bound every complex a little too weakly.", "charges_and_bond_orders": "Charges, Wiberg's bond orders (both in intrinsic atomic orbitals) and frontier levels are ωB97M-V's in SMD. Atoms are numbered by their lines in that point's own structure, and angles are in degrees.", "free_energies": "A free energy adds to each method's energy the zero-point and thermal terms of a rigid rotor and harmonic oscillator, with Grimme's free-rotor entropy for soft modes, at 1 mol/L. Each state is the lowest arrangement that was found for it, with no symmetry number or entropy of conformers, so values are for one bond. Changes of conformer and of hydrogen bonds, the moves of protons away from an intermediate's centre or within the reactants' and products' complexes, and a metal's uptake of water are all taken to be fast.", "barriers_and_rates": "The barrier is the largest rise in free energy along the path, from the separate reactants, their complex, or any intermediate that is reached before that rise's top. B3LYP-D4, with estimated thermal terms, judges which minima off the path are so reached. But where such a minimum seemed deep enough to raise the barrier, and its way in lay within about 30 kJ/mol of that top, ωB97M-V at 25 °C settles it for all methods. Every method's barrier is along the path that is lowest by ωB97M-V, which needn't be its own lowest. Rates are Eyring's, with no tunnelling or recrossing. The continuum is that of pure water at 25 °C at every temperature, which is a rough stand-in for a hot or concentrated bath, and its own entropy is counted in the energy. Bringing molecules together costs a gas's entropy here, so a barrier from the separate reactants probably grows too fast with temperature, by roughly 15 kJ/mol in 100 K, and these rates give no reliable activation energy."}, "known_errors": "These calculations missed their check against measurements, in every method. On 31 measured rates of molecules in water, ωB97M-V's barriers are 13 kJ/mol (17%) off on average, which is over a hundredfold in rate. It orders 49 of 53 clearly different pairs of molecules' rates rightly, but its differences are about as far off as the measured ones are large. Against 19 etch rates of Si, Ge and their compounds, each taken as one site's barrier, it's 27 kJ/mol (30%) off, and orders only 16 of 21 clear pairs rightly, so it doesn't predict selectivities. Its 22 activation energies are 30 kJ/mol (51%) too low on average. No molecule tested an oxidation, fluoride's attack on Si, or any bond of Si or Ge but Si–O, and nothing tested HfO₂, ZrO₂, a low-k film or any III–V compound but AlN. For metals, ωB97M-V's barriers are 15 kJ/mol (29%) too low on average for eight exchanges on dissolved Al and Ga. Against nine etch rates of metals' oxides they are 44 (54%) too low, and order only 8 of 14 clear pairs rightly. In our own tests, three new searches in place of the one, with an earlier and less thorough way of following them up, moved 102 barriers by 4 kJ/mol (6%) on average, 13 of them by over 10, and by at most 26. Converging and vibrating the structures again in a triple-zeta basis on every atom moved 21 smaller cases' barriers by 1.2 kJ/mol (1.4%) on average, and by at most 4. The forces leave out the grid's response. Adding it, on a finer grid, moved 34 structures' free energies by 0.3 kJ/mol on average (0.4% of a typical barrier), and by at most 3.", "separate_reactants": {"about": "The zero of every level is the cluster alone at 1 mol/L, and the etchant together with its waters at 1 mol/L, each in the continuum. Its metal has taken up no more water there, so the other levels include any that it then binds.", "cluster": {"centre": "Sn6", "centre's_charge": 2.15, "centre's_neighbours": [{"atoms": "Sn6–N5", "group": "NH(Sn), which leaves", "length_ang": 1.978, "bond_order": 0.9, "charge": -1.14, "hydrogen_bonds_accepted": 0}, {"atoms": "Sn6–F7", "group": "F", "length_ang": 1.948, "bond_order": 0.57, "charge": -0.62, "hydrogen_bonds_accepted": 0, "angle_from_the_leaving_atom": 121}, {"atoms": "Sn6–F8", "group": "F", "length_ang": 1.943, "bond_order": 0.58, "charge": -0.61, "hydrogen_bonds_accepted": 0, "angle_from_the_leaving_atom": 115}, {"atoms": "Sn6–F9", "group": "F", "length_ang": 1.943, "bond_order": 0.58, "charge": -0.62, "hydrogen_bonds_accepted": 0, "angle_from_the_leaving_atom": 114}], "highest_filled_eV": -10.804, "lowest_empty_eV": -0.863}, "etchant_with_its_waters": {"molecules": "F⁻ + 3 H₂O", "highest_filled_eV": -11.043, "imaginary_modes_counted_as_real_per_cm": ["44i"]}}, "mechanism": "binding first: the metal takes a new group, beside its waters or in place of one, and the bond breaks afterwards", "lowest_path_found": [{"point": "the reactants' complex", "molecules": "Sn₂H₁₀NO₆F₃ + F⁻", "free_energy_at_25_C_kJ_per_mol": {"ωB97M-V": -162.8, "PBE0-D3(BJ)": -151.0, "r²SCAN-D4": -182.6, "LC-ωPBE-D3(BJ)": -157.6, "ωB97M-V in C-PCM": -191.7}, "energy_without_thermal_terms_by_ωB97M-V_kJ_per_mol": -262.8, "centre": "Sn6", "centre's_charge": 2.04, "centre's_neighbours": [{"atoms": "Sn6–N5", "group": "NH₂(Sn), which leaves", "length_ang": 2.199, "bond_order": 0.44, "charge": -0.96, "hydrogen_bonds_accepted": 0}, {"atoms": "Sn6–F7", "group": "F", "length_ang": 2.004, "bond_order": 0.47, "charge": -0.68, "hydrogen_bonds_accepted": 0, "angle_from_the_leaving_atom": 90}, {"atoms": "Sn6–F8", "group": "F", "length_ang": 2.003, "bond_order": 0.48, "charge": -0.68, "hydrogen_bonds_accepted": 0, "angle_from_the_leaving_atom": 177}, {"atoms": "Sn6–F9", "group": "F", "length_ang": 2.01, "bond_order": 0.47, "charge": -0.68, "hydrogen_bonds_accepted": 0, "angle_from_the_leaving_atom": 91}, {"atoms": "Sn6–O11", "group": "OH₂", "length_ang": 2.174, "bond_order": 0.36, "charge": -0.76, "hydrogen_bonds_accepted": 0, "angle_from_the_leaving_atom": 89}, {"atoms": "Sn6–O12", "group": "OH", "length_ang": 2.026, "bond_order": 0.58, "charge": -0.94, "hydrogen_bonds_accepted": 1, "angle_from_the_leaving_atom": 86}]}, {"point": "saddle 1", "what": "Between the two ends of its descents, Sn6–F10 forms.", "unstable_mode_per_cm": "100i", "that_mode_mostly_changes": ["Sn6–F10"], "free_energy_at_25_C_kJ_per_mol": {"ωB97M-V": -129.5, "PBE0-D3(BJ)": -113.9, "r²SCAN-D4": -148.3, "LC-ωPBE-D3(BJ)": -119.4, "ωB97M-V in C-PCM": -153.2}, "energy_without_thermal_terms_by_ωB97M-V_kJ_per_mol": -229.4, "centre": "Sn6", "centre's_charge": 2.05, "centre's_neighbours": [{"atoms": "Sn6–N5", "group": "NH₂(Sn), which leaves", "length_ang": 2.123, "bond_order": 0.57, "charge": -0.94, "hydrogen_bonds_accepted": 0}, {"atoms": "Sn6–F7", "group": "F", "length_ang": 2.04, "bond_order": 0.42, "charge": -0.67, "hydrogen_bonds_accepted": 1, "angle_from_the_leaving_atom": 85}, {"atoms": "Sn6–F8", "group": "F", "length_ang": 1.968, "bond_order": 0.53, "charge": -0.65, "hydrogen_bonds_accepted": 0, "angle_from_the_leaving_atom": 107}, {"atoms": "Sn6–F9", "group": "F", "length_ang": 2.012, "bond_order": 0.46, "charge": -0.68, "hydrogen_bonds_accepted": 0, "angle_from_the_leaving_atom": 87}, {"atoms": "Sn6–F10", "group": "F", "length_ang": 3.012, "bond_order": 0.06, "charge": -0.68, "hydrogen_bonds_accepted": 3, "angle_from_the_leaving_atom": 86}, {"atoms": "Sn6–O11", "group": "OH", "length_ang": 1.98, "bond_order": 0.71, "charge": -0.93, "hydrogen_bonds_accepted": 0, "angle_from_the_leaving_atom": 147}]}, {"point": "intermediate 1", "what": "an intermediate with the bond whole, and a new group other than water on the metal", "molecules": "Sn₂H₁₀NO₆F₄⁻", "free_energy_at_25_C_kJ_per_mol": {"ωB97M-V": -208.4, "PBE0-D3(BJ)": -188.9, "r²SCAN-D4": -225.9, "LC-ωPBE-D3(BJ)": -199.6, "ωB97M-V in C-PCM": -236.9}, "energy_without_thermal_terms_by_ωB97M-V_kJ_per_mol": -307.2, "centre": "Sn6", "centre's_charge": 2.06, "centre's_neighbours": [{"atoms": "Sn6–N5", "group": "NH₂(Sn), which leaves", "length_ang": 2.173, "bond_order": 0.48, "charge": -0.96, "hydrogen_bonds_accepted": 0}, {"atoms": "Sn6–F7", "group": "F", "length_ang": 2.051, "bond_order": 0.39, "charge": -0.64, "hydrogen_bonds_accepted": 1, "angle_from_the_leaving_atom": 89}, {"atoms": "Sn6–F8", "group": "F", "length_ang": 2.012, "bond_order": 0.46, "charge": -0.68, "hydrogen_bonds_accepted": 0, "angle_from_the_leaving_atom": 88}, {"atoms": "Sn6–F9", "group": "F", "length_ang": 2.006, "bond_order": 0.48, "charge": -0.68, "hydrogen_bonds_accepted": 0, "angle_from_the_leaving_atom": 176}, {"atoms": "Sn6–F10", "group": "F", "length_ang": 2.014, "bond_order": 0.46, "charge": -0.69, "hydrogen_bonds_accepted": 0, "angle_from_the_leaving_atom": 91}, {"atoms": "Sn6–O12", "group": "OH", "length_ang": 2.053, "bond_order": 0.52, "charge": -0.89, "hydrogen_bonds_accepted": 1, "angle_from_the_leaving_atom": 93}]}, {"point": "saddle 2", "what": "Between the two ends of its descents, Sn6–O11 forms and Sn6–N5 breaks.", "unstable_mode_per_cm": "86i", "that_mode_mostly_changes": ["N5–Sn6"], "free_energy_at_25_C_kJ_per_mol": {"ωB97M-V": -102.9, "PBE0-D3(BJ)": -77.4, "r²SCAN-D4": -114.5, "LC-ωPBE-D3(BJ)": -85.3, "ωB97M-V in C-PCM": -131.3}, "energy_without_thermal_terms_by_ωB97M-V_kJ_per_mol": -197.1, "centre": "Sn6", "centre's_charge": 2.08, "centre's_neighbours": [{"atoms": "Sn6–N5", "group": "NH₂(Sn), which leaves", "length_ang": 3.229, "bond_order": 0.07, "charge": -0.99, "hydrogen_bonds_accepted": 0}, {"atoms": "Sn6–F7", "group": "F", "length_ang": 2.013, "bond_order": 0.46, "charge": -0.69, "hydrogen_bonds_accepted": 0, "angle_from_the_leaving_atom": 147}, {"atoms": "Sn6–F8", "group": "F", "length_ang": 2.044, "bond_order": 0.41, "charge": -0.64, "hydrogen_bonds_accepted": 1, "angle_from_the_leaving_atom": 62}, {"atoms": "Sn6–F9", "group": "F", "length_ang": 1.985, "bond_order": 0.5, "charge": -0.66, "hydrogen_bonds_accepted": 0, "angle_from_the_leaving_atom": 79}, {"atoms": "Sn6–F10", "group": "F", "length_ang": 1.995, "bond_order": 0.48, "charge": -0.66, "hydrogen_bonds_accepted": 0, "angle_from_the_leaving_atom": 62}, {"atoms": "Sn6–O11", "group": "OH₂", "length_ang": 2.287, "bond_order": 0.27, "charge": -0.7, "hydrogen_bonds_accepted": 0, "angle_from_the_leaving_atom": 136}, {"atoms": "Sn6–O12", "group": "OH", "length_ang": 2.017, "bond_order": 0.6, "charge": -0.91, "hydrogen_bonds_accepted": 1, "angle_from_the_leaving_atom": 96}]}, {"point": "the products' complex", "molecules": "SnH₃O₂F₄⁻ + SnH₇NO₄", "free_energy_at_25_C_kJ_per_mol": {"ωB97M-V": -203.8, "PBE0-D3(BJ)": -187.9, "r²SCAN-D4": -223.0, "LC-ωPBE-D3(BJ)": -197.1, "ωB97M-V in C-PCM": -231.4}, "energy_without_thermal_terms_by_ωB97M-V_kJ_per_mol": -304.6, "centre": "Sn6", "centre's_charge": 2.08, "centre's_neighbours": [{"atoms": "Sn6–N5", "group": "NH₃(Sn), which leaves", "length_ang": 4.195, "bond_order": 0, "charge": -0.79, "hydrogen_bonds_accepted": 0}, {"atoms": "Sn6–F7", "group": "F", "length_ang": 2.007, "bond_order": 0.46, "charge": -0.69, "hydrogen_bonds_accepted": 0}, {"atoms": "Sn6–F8", "group": "F", "length_ang": 2.007, "bond_order": 0.47, "charge": -0.68, "hydrogen_bonds_accepted": 0}, {"atoms": "Sn6–F9", "group": "F", "length_ang": 2.004, "bond_order": 0.47, "charge": -0.68, "hydrogen_bonds_accepted": 0}, {"atoms": "Sn6–F10", "group": "F", "length_ang": 2.031, "bond_order": 0.42, "charge": -0.66, "hydrogen_bonds_accepted": 1}, {"atoms": "Sn6–O11", "group": "OH₂", "length_ang": 2.185, "bond_order": 0.34, "charge": -0.73, "hydrogen_bonds_accepted": 0}, {"atoms": "Sn6–O12", "group": "OH", "length_ang": 1.999, "bond_order": 0.64, "charge": -0.98, "hydrogen_bonds_accepted": 0}]}], "barrier": {"at_25_C_kJ_per_mol": {"ωB97M-V": 105.5, "PBE0-D3(BJ)": 111.5, "r²SCAN-D4": 111.4, "LC-ωPBE-D3(BJ)": 114.3, "ωB97M-V in C-PCM": 105.6}, "range_over_the_methods_kJ_per_mol": 8.8, "that_range_as_percent_of_ωB97M-V's_barrier": 8, "by_ωB97M-V_it_runs": "from intermediate 1 to saddle 2", "its_parts_by_ωB97M-V_kJ_per_mol": {"energy_in_a_vacuum": 130.8, "the_continuum": -20.7, "zero_point_energy": -3.4, "thermal_enthalpy": 1.0, "minus_T_times_entropy": -2.2}, "the_same_rise_by_the_structures'_B3LYP-D4_kJ_per_mol": 114.3}, "rates": [{"celsius": 25, "barrier_by_ωB97M-V_kJ_per_mol": 105.5, "log10_of_the_rate_per_second_with_1_mol_per_L_of_etchant": {"ωB97M-V": -5.7, "PBE0-D3(BJ)": -6.7, "r²SCAN-D4": -6.7, "LC-ωPBE-D3(BJ)": -7.2, "ωB97M-V in C-PCM": -5.7}}, {"celsius": 80, "barrier_by_ωB97M-V_kJ_per_mol": 105.4, "log10_of_the_rate_per_second_with_1_mol_per_L_of_etchant": {"ωB97M-V": -2.7, "PBE0-D3(BJ)": -3.6, "r²SCAN-D4": -3.6, "LC-ωPBE-D3(BJ)": -4.0, "ωB97M-V in C-PCM": -2.7}}], "net_reaction": {"about": "That bond's reaction with the neutral reagent, between separate molecules in the continuum with no explicit water, each at 1 mol/L but for water, which is pure. Against eight measured equilibria, ωB97M-V's net reactions are 28 kJ/mol (109%) too favourable for the four in which HF replaces a borate's OH, and 6 (47%) off on average for the rest. Against the NBS tables (Wagman et al., J. Phys. Chem. Ref. Data 11, Suppl. 2, 1982), ωB97M-V in SMD hydrates a lone HF 14 kJ/mol (43%) too weakly, and a water 4 kJ/mol (16%) too strongly, which by itself makes the side with HF too high.", "smiles": "F + [OH][Sn]([OH])([OH])[NH][Sn]([F])([F])[F] >> [F][Sn]([F])([F])[F] + [NH2][Sn]([OH])([OH])[OH]", "free_energy_at_25_C_kJ_per_mol": {"ωB97M-V": -6.5, "PBE0-D3(BJ)": -4.3, "r²SCAN-D4": -13.3, "LC-ωPBE-D3(BJ)": -5.1, "CCSD(T)": -1.8, "ωB97M-V in C-PCM": -3.3}, "energy_without_thermal_terms_by_ωB97M-V_kJ_per_mol": 4.7}, "starts_in_the_search": 11811, "series": ["MF₃–NHM(OH)₃, in which what changes is the element M", "SnF₃–NHSn(OH)₃ with each etchant"], "structures_ang": {"the separate cluster": ["O 1.483 -2.044 1.238", "Sn 0.034 -0.720 0.980", "O -0.537 -0.207 2.809", "O -1.478 -1.328 -0.150", "N 0.792 0.817 -0.112", "Sn 0.210 1.425 -1.902", "F 0.390 0.282 -3.469", "F 1.083 3.043 -2.533", "F -1.678 1.873 -1.998", "H 1.307 -2.628 1.995", "H -1.299 0.397 2.785", "H -2.107 -1.884 0.339", "H 1.798 0.973 0.018"], "the reactants' complex": ["O -1.279 1.502 0.767", "Sn -0.665 1.016 -1.094", "O -2.257 -0.112 -1.626", "O -0.774 2.287 -2.621", "N 0.677 -0.636 -0.996", "Sn 0.533 -1.929 0.777", "F 2.519 -1.798 1.019", "F 0.406 -3.028 2.447", "F 0.803 -3.562 -0.362", "F 2.210 1.528 1.473", "O 0.467 -0.139 2.010", "O -1.473 -1.862 0.504", "O 1.128 2.177 -0.599", "H -2.212 1.256 0.883", "H -2.274 -0.853 -0.984", "H -1.548 2.081 -3.171", "H 1.646 -0.312 -1.090", "H -0.316 0.427 1.763", "H 1.614 1.929 0.310", "H -1.957 -2.382 1.164", "H 1.262 0.506 1.846", "H 0.496 -1.232 -1.812", "H 0.996 3.139 -0.608"], "saddle 1": ["O 2.899 0.709 0.793", "Sn 1.481 -0.284 -0.256", "O 1.713 -2.186 0.405", "O 2.532 -0.325 -1.981", "N 0.117 0.043 1.448", "Sn -2.003 0.131 1.396", "F -1.889 -1.769 0.663", "F -2.652 -0.511 3.139", "F -1.834 2.031 2.038", "F -1.705 1.084 -1.446", "O -3.620 0.524 0.321", "O -0.295 -1.035 -1.432", "O 0.623 1.694 -0.846", "H 3.764 0.634 0.361", "H 2.276 -2.694 -0.199", "H 2.070 -0.845 -2.657", "H 0.338 -0.718 2.104", "H -3.250 0.819 -0.540", "H -0.353 1.598 -1.139", "H -0.924 -0.268 -1.626", "H -0.827 -1.639 -0.867", "H 0.433 0.906 1.906", "H 1.104 2.103 -1.585"], "intermediate 1": ["O -1.315 0.763 -2.852", "Sn -0.953 0.797 -0.854", "O -2.855 0.508 -0.192", "O -0.804 2.818 -0.640", "N -0.256 0.421 1.177", "Sn 1.353 -0.860 1.881", "F 2.605 0.042 0.531", "F 1.828 0.581 3.202", "F 2.909 -1.918 2.575", "F 0.126 -1.717 3.230", "O 1.214 0.942 -1.423", "O 0.968 -2.292 0.461", "O -0.703 -1.370 -1.186", "H -1.389 1.671 -3.185", "H -3.471 0.468 -0.940", "H -1.626 3.165 -0.258", "H -1.094 0.110 1.683", "H 0.712 -3.141 0.856", "H 1.416 0.466 -2.247", "H -0.023 -1.824 -0.550", "H 1.852 0.604 -0.731", "H -0.054 1.353 1.556", "H -0.440 -1.588 -2.096"], "saddle 2": ["O -0.912 2.341 -3.160", "Sn -0.628 1.817 -1.246", "O -0.015 -0.272 -2.204", "O -1.222 3.676 -0.664", "N -1.803 0.563 -0.150", "Sn 0.323 -1.018 1.695", "F 1.143 -1.210 3.524", "F -0.152 -1.837 -0.116", "F -1.379 -1.795 2.358", "F -0.220 0.817 2.259", "O 1.260 -3.105 1.695", "O 1.965 -0.221 0.837", "O 1.283 1.983 -0.695", "H -0.786 1.582 -3.750", "H 0.872 -0.272 -2.600", "H -1.030 3.821 0.276", "H -2.487 1.097 0.390", "H 1.317 -3.514 2.576", "H 2.400 -0.867 0.257", "H 0.009 -0.936 -1.466", "H 0.816 -3.749 1.116", "H -2.317 -0.087 -0.749", "H 1.562 1.185 -0.182"], "the products' complex": ["O 1.369 -1.645 -3.079", "Sn 0.705 -1.372 -1.207", "O 1.900 -0.868 0.339", "O 0.658 -3.376 -0.853", "N 0.752 0.781 -1.712", "Sn -0.720 1.734 2.100", "F -2.144 1.289 3.441", "F 0.372 2.681 3.493", "F -1.700 3.438 1.710", "F 0.602 2.278 0.656", "O -2.030 0.950 0.537", "O 0.095 -0.074 2.352", "O -1.271 -1.050 -0.866", "H 1.477 -2.591 -3.271", "H 2.299 -1.660 0.734", "H 0.371 -3.564 0.055", "H -0.011 1.032 -2.349", "H 0.761 -0.279 1.658", "H -2.347 1.618 -0.093", "H 0.668 1.370 -0.863", "H -1.709 0.144 -0.012", "H 1.630 1.028 -2.178", "H -1.727 -1.863 -0.592"]}, "run_times": ["search by a learned potential (OrbMol-v2) plus a model of solvation, 7 runs (10 to 23 atoms): 97 to 1,759 s each on 16 vCPUs (AMD EPYC, Intel Xeon).", "convergence of saddles, with the descents to their ends, by B3LYP-D4 in C-PCM water, in PySCF, 4 runs (23 atoms): 603 to 896 s each on 8 vCPUs (AMD EPYC).", "relaxation of the lowest candidates by B3LYP-D4 in C-PCM water, in PySCF, 4 runs (13 to 23 atoms): 310 to 819 s each on 8 vCPUs (AMD EPYC).", "vibrations by B3LYP-D4 in C-PCM water, in PySCF, 7 runs (13 to 23 atoms): 198 to 1,426 s each on 16 vCPUs (AMD EPYC, Intel Xeon).", "def2-TZVPD single points in PySCF, in four functionals in SMD water, and in ωB97M-V also in C-PCM and a vacuum, 7 runs (23 atoms): 602 to 709 s each on 8 vCPUs (AMD EPYC, Intel Xeon).", "relaxed scan of a bond by B3LYP-D4 in C-PCM water, in PySCF (23 atoms): 548 s on 8 vCPUs (Intel Xeon).", "relaxation of the lowest candidates by B3LYP-D4 in C-PCM water, in PySCF, 4 runs (2 to 10 atoms): 12 to 149 s each on 4 vCPUs (AMD EPYC, Intel Xeon).", "vibrations by B3LYP-D4 in C-PCM water, in PySCF, 4 runs (2 to 10 atoms): 7 to 135 s each on 4 vCPUs (AMD EPYC, Intel Xeon).", "search by a learned potential (OrbMol-v2) plus a model of solvation, 3 runs (2 to 10 atoms): 11 to 267 s each on 4 vCPUs (AMD EPYC).", "def2-TZVPD single points in PySCF, in four functionals in SMD water, and in ωB97M-V also in C-PCM and a vacuum, 5 runs (2 to 13 atoms): 11 to 374 s each on 4 vCPUs (AMD EPYC, Intel Xeon)."]}